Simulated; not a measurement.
{"formula": "CoRh2Se4", "space_group": "C2/m", "property": "relaxed structure and formation energy", "method": {"name": "r²SCAN", "program": "dft", "known_error": "On magnetic metals in our tests, it missed measured formation enthalpies by 0.08 eV per atom and volumes by 2% on average. Its competing phases and elements may have used any of our builds. Put on one zero, their energies agreed within 0.13 meV per atom in nine of ten, but about one magnetic run in fifty ended in another state."}, "notes": ["A learned potential took the relaxation's first steps, and DFT finished it. No distortion of lower symmetry was looked for, except any that an order of spins or orbitals brings, so the crystal may be unstable against one.", "The hull is built from a list of measured and predicted phases of these elements, in the same method. Most of those were relaxed by a learned potential and then loosely by DFT, which in a few left the potential's cell as it was.", "In our tests the cohesive energies of 22 transition metals missed by 0.4 eV per atom on average, and a compound carries its elements' errors in proportion.", "A label such as Se1 counts that element's sites, in the structure's order.", "The formation energy is relative to ferromagnetic fcc Co (lower in r²SCAN than its usual form), fcc Rh and trigonal Se.", "A real form can lie above another if it is made at high pressure or temperature. DFT can also misrank two forms, as r²SCAN puts rutile above anatase, and hcp Co above bcc.", "A non-collinear magnetic order, of which none was calculated, may be lower.", "r²SCAN can give a metal moments that are too large, or that the real one lacks, and can choose the wrong order."], "caution": "Some of these results are doubtful; see the notes after them.", "structure": {"cell": {"a": 12.608, "b": 3.728, "c": 6.479, "beta": 121.24}, "sites": [["Co", "2a", 0, 0, 0], ["Rh", "4i", 0.2553, 0, 0.265], ["Se", "4i", 0.1294, 0, 0.4578], ["Se", "4i", 0.3689, 0, 0.034]], "relaxed_in": "r²SCAN", "before_relaxation": {"source": "a calculated one from the Materials Project", "space_group": "C2/m", "cell": {"a": 12.202, "b": 3.73, "c": 6.43, "beta": 120.52}, "sites": [["Co", "2a", 0, 0, 0], ["Rh", "4i", 0.2626, 0, 0.2799], ["Se", "4i", 0.1168, 0, 0.4456], ["Se", "4i", 0.3711, 0, 0.0267]]}}, "values": {"formation_energy_eV_per_atom": -0.44, "energy_above_hull_meV_per_atom": 34, "cohesive_energy_eV_per_atom": 4.11, "band_gap_eV": 0.0, "states_at_fermi_level_per_eV_per_atom": 0.02, "unenhanced_sommerfeld_coefficient_mJ_per_K2_per_mol_of_atoms": 0.05, "density_g_per_cm3": 7.41, "volume_Å3_per_atom": 18.6, "magnetic_order": "antiferromagnetic", "kind_of_order_is_decided_in_this_method": true, "net_moment_μB_per_formula_unit": 0.0, "dimensions_of_bonding": 3, "is_polar": false, "nearest_neighbours_Å": {"Rh–Se": 2.47, "Co–Se": 2.54}, "neighbours": {"Co": "6 Se (2 at 2.54 and 4 at 2.58 Å) and 2 Rh at 2.75 Å [CoSe₆ octahedron]", "Rh": "6 Se at 2.47 to 2.56 Å and 1 Co at 2.75 Å [RhSe₆ octahedron, angles 82 to 98°]", "Se1": "3 Rh (2 at 2.47 and 1 at 2.48 Å) and 1 Co at 2.54 Å", "Se2": "3 Rh (1 at 2.55 and 2 at 2.56 Å) and 2 Co at 2.58 Å"}, "shortest_distances_of_other_pairs_Å": {"Rh–Rh": 3.63, "Co–Co": 3.73}, "lowest_mixture_of_other_formulas": [{"formula": "Rh2Se3", "space_group": "Pbcn", "share_of_atoms": 0.714, "formation_energy_eV_per_atom": -0.512, "structure_is_from": "the Materials Project"}, {"formula": "CoSe", "space_group": "F-43m", "share_of_atoms": 0.286, "formation_energy_eV_per_atom": -0.304, "structure_is_by_analogy": true}], "energy_above_that_mixture_meV_per_atom": 13}, "notes_on_the_results": {"notes": ["The states at the Fermi level are averaged over about 0.1 eV. The mesh of k-points doesn't resolve so few, so they and the Sommerfeld coefficient are only rough.", "Through its 6 Se, Co shares faces with 2 Rh, edges with 2 Co, and corners with 12 Rh. Through its 6 Se, Rh shares a face with 1 Co, edges with 6 Rh, and corners with 6 Co.", "The crystal lies 34 meV per atom above another structure of this formula, one from our own calculations in space group Fd-3m. That structure has a formation energy of −0.474 eV per atom and 19.7 Å³ per atom, and is listed with 14 atoms in its primitive cell. On its own mesh of k-points, that structure's gap is 0.5 eV in r²SCAN (a full calculation may find another magnetic order, and a gap that differs by about 1 eV).", "The relaxed crystal is itself among the listed phases, one from the Materials Project, and the Materials Project or the COD lists a sample in its space group.", "Any gap is under 0.05 eV, as the valence and conduction bands touch or nearly do.", "Its bands, in r²SCAN, touch or overlap only slightly, and that functional can close a real gap."]}, "run_times": {"relaxation_and_ground_state": ["r²SCAN single point, 2 runs (7 atoms): 9 s (80 k-points, spin-polarised) and 11 s (384 k-points, light settings) on 4 vCPUs (AMD EPYC).", "r²SCAN single point, 16 runs (spin-polarised): from 6 s (7 atoms, 384 k-points, light settings) to 52 s (28 atoms, 144 k-points, light settings) on 16 vCPUs (AMD EPYC), summing to 4.1 min.", "r²SCAN relaxation, 2 runs (spin-polarised): 18 s (14 atoms, 80 k-points, 5 steps) and 20 s (7 atoms, 300 k-points, 8 steps) on 16 vCPUs (AMD EPYC).", "r²SCAN single point with band energies, 3 runs (14 atoms, 175 k-points, spin-polarised): from 17 s (bands at 30 k-points) to 32 s (bands at 279 k-points) on 16 vCPUs (AMD EPYC), summing to 76 s.", "Together these used 98 vCPU-minutes."]}}